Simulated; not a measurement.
{"formula": "Ca6PdIn5", "space_group": "Immm", "property": "electric field gradients and quadrupole couplings", "method": {"name": "r²SCAN", "program": "our DFT code", "known_error": "In our tests on 74 crystals, 83 quadrupole couplings of various elements lay typically 10% from the measured ones, and within 25% four times in five, though small ones can be far off."}, "notes": ["The gradients are for atoms at rest. Vzz is the tensor's principal value of largest size. A coupling is the size of eQVzz/h, for the isotope's tabulated quadrupole moment Q (Stone, IAEA, INDC(NDS)-0833, 2021). A site's number counts its element's sites in the structure's order.", "Spin–orbit coupling is left out, which can move the gradients at and beside In. In our tests it moved some heavy elements' by next to nothing, and Bi's in Bi₂Se₃ by over half.", "The gradient at Pd is what is left of large parts that cancel. In our repeats of gradients over 0.3 × 10²¹ V/m² that passed our other checks, our DFT code's and VASP's sizes differed by over a quarter at 3 of 36 sites of Pd and 12 of 55 of Pt."], "caution": "Some of these results are doubtful; see the notes after them.", "values": {"sites": {"Ca1": {"Vzz_1e21_V_per_m2": -0.72, "asymmetry": 0.2, "isotope": "43Ca", "quadrupole_coupling_size_MHz": 0.708, "highest_NQR_line_MHz": 0.151}, "Ca2": {"Vzz_1e21_V_per_m2": -0.46, "asymmetry": 0.4, "isotope": "43Ca", "quadrupole_coupling_size_MHz": 0.453, "highest_NQR_line_MHz": 0.096}, "Pd": {"Vzz_1e21_V_per_m2": 1.41, "asymmetry": 0.83, "isotope": "105Pd", "quadrupole_coupling_size_MHz": 22.4, "highest_NQR_line_MHz": 6.1}, "In1": {"Vzz_1e21_V_per_m2": -3.43, "asymmetry": 0.64, "Vzz_axis": "along b", "isotope": "115In", "quadrupole_coupling_size_MHz": 64.1, "highest_NQR_line_MHz": 10.3}, "In2": {"Vzz_1e21_V_per_m2": 2.32, "asymmetry": 0.42, "Vzz_axis": "along b", "isotope": "115In", "quadrupole_coupling_size_MHz": 43.3, "highest_NQR_line_MHz": 7.1}, "In3": {"Vzz_1e21_V_per_m2": 1.13, "asymmetry": 0.27, "Vzz_axis": "along a", "isotope": "115In", "quadrupole_coupling_size_MHz": 21.1, "highest_NQR_line_MHz": 3.49}}}, "structure": {"cell": {"a": 5.356, "b": 7.547, "c": 16.069}, "sites": [["Ca", "4g", 0, 0.2334, 0], ["Ca", "8l", 0, 0.2601, 0.3415], ["Pd", "2b", 0, 0.5, 0.5], ["In", "2c", 0.5, 0.5, 0], ["In", "4i", 0, 0, 0.1752], ["In", "4j", 0.5, 0, 0.3318]], "relaxed_in": "r²SCAN", "starting_structure": "a calculated one from the Alexandria database"}, "ground_state": {"method": "r²SCAN", "program": "our DFT code", "energy_above_hull_meV_per_atom": 44, "magnetic_order": "none"}, "notes_on_the_results": {"notes": ["At In1, a coarser mesh of k-points changes the gradient by 17%.", "At In2, a coarser mesh of k-points changes the gradient by 12%.", "At In3, a coarser mesh of k-points changes the gradient by 12%.", "By Löwdin's projections, In1's p orbital along the axis of Vzz holds 0.92 electrons, and the two across it 0.78 each on average; In2's p orbital along the axis of Vzz holds 0.77 electrons, and the two across it 0.84 each on average; In3's p orbital along the axis of Vzz holds 0.75 electrons, and the two across it 0.77 each on average. These counts move charge from anions to cations, so they compare only between sites with like neighbours, and to about 0.03 electron. In our tests an imbalance of under 0.2 electron followed the gradient poorly.", "At Ca1, Ca2 and Pd, a coarser mesh of k-points may change the gradient by up to a quarter, or by 0.04 × 10²¹ V/m² where it is small.", "Where the asymmetry is near 1, Vzz's sign and axis say little."]}, "run_times": {"this_property": ["Our DFT code, r²SCAN single point with electric field gradients (12 atoms, 576 k-points): 18 s on 16 vCPUs (AMD EPYC).", "Our DFT code, r²SCAN single point with electric field gradients (12 atoms, 243 k-points): 30 s on 4 vCPUs (AMD EPYC).", "Our DFT code, r²SCAN single point (12 atoms, 243 k-points): 40 s on 4 vCPUs (AMD EPYC).", "Together these used 9.5 vCPU-minutes."]}}